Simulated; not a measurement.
{"formula": "HgGeSe", "space_group": "Pmn2_1", "property": "surface energy and band edges", "of": {"face": "(0 1 0)", "termination": "Hg, with Ge at 2.53 Å beneath it as cut"}, "method": {"name": "r²SCAN+rVV10 on a slab, with HSE06 for the band edges that are marked so", "program": "dft", "known_error": "In our tests on ten faces, ionisation energies were on average 0.4 eV off in HSE06 and 0.8 in r²SCAN, and up to 1.1 and 1.7 too low (MgO), and seven faces' affinities 0.3 and 0.4 eV off on average, and up to 0.9 and 1.2; the surface energy is untested."}, "notes": ["The cut breaks 9.5 Hg–Se (3.39 Å) bonds per nm², besides 18.9 Hg–Hg (3.45 Å) contacts, for the two new faces together.", "The slab is bare and stoichiometric. A learned potential (PET-OMat) chose its cut and starting positions, from which r²SCAN+rVV10 relaxed it, with its middle held. A reconstruction may have been missed.", "The values leave out spin–orbit coupling."], "caution": "The crystal's structure or ground state is in some doubt; see the notes after the results.", "values": {"surface_energy_J_per_m2": 0.35, "ionisation_energy_eV": 4.68, "electron_affinity_eV": 4.25, "ionisation_energy_hse06_eV": 4.64, "electron_affinity_hse06_eV": 4.1, "gap_at_face_eV": 0.43, "tensile_surface_stress_averaged_over_directions_N_per_m": 0.2, "outer_atoms_move_out_from_slab_middle_A": {"Hg": -0.07}}, "structure": {"cell": {"a": 3.644, "b": 7.457, "c": 5.806}, "sites": [["Hg", "2a", 0, 0.0284, 0], ["Ge", "2a", 0, 0.6318, 0.353], ["Se", "2a", 0, 0.6026, 0.7954]], "relaxed_in": "r²SCAN+rVV10", "starting_structure": "a calculated one from the Alexandria database", "slab": {"atoms": 18, "thickness_A": 22.4, "surface_cell": {"a": 3.64, "b": 5.81, "gamma": 90.0}}}, "ground_state": {"method": "r²SCAN+rVV10", "program": "dft", "energy_above_hull_meV_per_atom": 83, "magnetic_order": "none"}, "notes_on_the_results": {"notes": ["Another cut of this face gives 0.25 J/m², as the mean of its two sides.", "The remaining notes are on the crystal's structure and ground state.", "The crystal's relaxation moved far from the starting structure.", "Another structure of this formula, one from Alexandria in space group P2_1/m, lies 12 meV per atom below the crystal.", "In r²SCAN+rVV10, a gap as narrow as this crystal's is often half the real one, or less."]}, "run_times": {"this_property": ["The learned potential PET-OMat, first guess at the structure, which DFT may not use (6 atoms): 15 s on 4 vCPUs (AMD EPYC).", "The learned potential PET-OMat, screening and relaxations of candidate slabs, 5 runs (at most 128 atoms): from 44 s (1 face) to 4.3 min (12 faces) on 16 vCPUs (AMD EPYC), summing to 7.8 min.", "r²SCAN+rVV10 single point, 22 runs: from 10 s (18 atoms, 40 k-points, cell with vacuum) to 4.0 min (42 atoms, 60 k-points, cell with vacuum) on 16 vCPUs, summing to 28 min.", "r²SCAN+rVV10 single point, 10 runs: from 15 s (12 atoms, 15 k-points, cell with vacuum) to 49 s (18 atoms, 40 k-points, cell with vacuum) on 4 vCPUs (Intel Xeon), summing to 4.4 min.", "r²SCAN+rVV10 relaxation in a fixed cell, 4 runs (28 k-points, cell with vacuum): from 14 s (12 atoms, 7 steps) to 28 s (18 atoms, 4 steps) on 16 vCPUs, summing to 83 s.", "r²SCAN+rVV10 single point with band energies, 2 runs (18 atoms, 40 k-points, bands at 33 k-points, cell with vacuum): 17 to 40 s each on 16 vCPUs.", "r²SCAN+rVV10 single point with band energies, 2 runs (6 atoms, bands at 1 k-point): 12 s (108 k-points) and 13 s (128 k-points) on 4 vCPUs (Intel Xeon).", "HSE06 single point with band energies (6 atoms, 108 k-points, bands at 6 k-points): 49 s on 16 vCPUs (Intel Xeon).", "HSE06 single point, 2 runs (12 atoms, 15 k-points, cell with vacuum): 16 to 40 s each on 16 vCPUs.", "Together these used 11 vCPU-hours.", "These runs were for 10 cuts of its faces together."]}}